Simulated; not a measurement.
{"material": "amorphous SiO₂/largely crystalline HfO₂ with an oxide layer of 50% Ba and 50% Rb", "family": "dipole layers between amorphous silica and largely crystalline hafnia", "design": {"dopant": "Ba", "codopant": "Rb", "share": 50}, "added_cations_1e14_per_cm2": {"Ba": 3.63, "Rb": 3.63}, "method": "Learned potentials made this structure. NEP89 quenched the two films, and PET-MAD relaxed them, and then, with every mass set to 25 u, melted the middle of the stack at 5000 K, held it at 3200 K for 4.5 ps, cooled it to 1400 K in 9 ps and then to 100 K, and relaxed it. r²SCAN at 500 eV (PAW, Γ point, dipole correction) then relaxed it for up to 12 steps, towards 0.12 eV/Å. Atoms tagged 0 stayed where the potentials put them, and those tagged 2 moved as one body. The undoped stacks' and crystalline oxides' values were calculated beforehand in the DFT code, with the same PAW files. A threshold shift is the vacuum step of a blank, which is the same stack with a layer of HfO₂, less this stack's.", "check_against_measurements": "This method missed its check: for six elements, differences between mean shifts were 0.32 V off, where 0.25 was allowed and predicting no change gives 0.44. That supports a large change's direction, and not its size. The other quantities are unchecked. No measured shift was compared for Ba. No measured shift was compared for Rb.", "limits": "There is no silicon channel, gate metal or fixed charge, and the layer was put at the interface by hand. The potentials have no explicit long-range electrostatics. PET-MAD's energies favour large dipoles more than r²SCAN's do, so it probably exaggerates differences between layers. The slab's free faces can set its gap. The melt's height is fixed by an assumed volume for each oxide, which the added thickness mostly repeats.", "note": "This is one small glass. Its step scatters from glass to glass by 0.6 to 1.2 V, depending on the layer, so only the mean of many is a prediction. A state's shares are as the DFT code divides it among the atoms, and another division would give other shares.", "zero_of_the_shifts": "The blank only adds HfO₂ to HfO₂, which should shift nothing, yet its vacuum step lies 0.26 ± 0.05 V from that of the stack with no layer, for an unknown cause. So the zero of these shifts is unsure by about that much, and those from the blank were mostly more negative than the measured ones.", "threshold_shift_of_all_cells_V": {"mean": -1.64, "standard_error": 0.106, "cells": 126, "mean_from_the_stack_with_no_layer": -1.378}, "r2SCAN": {"vacuum_step_hafnia_less_silica_eV": 0.753, "slab_gap_eV": 3.433, "highest_filled_state_shares": {"Si": 0.03, "O": 0.95, "Hf": 0.0, "Rb": 0.0, "Ba": 0.02}, "lowest_empty_state_shares": {"Si": 0.25, "O": 0.71, "Hf": 0.0, "Rb": 0.03, "Ba": 0.01}, "threshold_shift_V": -2.262, "largest_force_left_eV_per_angstrom": 0.033, "dopants": {"Ba": {"effective_coordination_number": 6.4, "oxygen_bond_angstrom": 2.738, "share_of_its_oxygens_on_Si": 0.48, "share_of_its_oxygens_on_Hf": 0.57}, "Rb": {"effective_coordination_number": 5.9, "oxygen_bond_angstrom": 2.945, "share_of_its_oxygens_on_Si": 0.73, "share_of_its_oxygens_on_Hf": 0.38}}, "Si_O_Si_bridges": 43, "oxygens_on_one_Si": 10, "O_O_bonds": 0}, "structure_from_the_learned_potentials": {"cell_angstrom": [10.5, 10.5, 30.0], "elements": "Si O O O O O O Si O Si O O Si O Si Si O O O O O O O Si O Si Si Si O Si O O Si O Si O O O Si Si O O O O O O Si Si O O O O O O Si Si O O O O O Si Si O O O O Si O Si O Si O Hf Hf O Hf Hf Hf O O Hf Hf O O Hf Hf O Hf O O O O O O O Hf O Hf Hf O O O Hf O O O O O O Hf O O Hf O O O Hf O O O Hf O O O Hf O Hf O O O O O O O Hf Hf O Hf Hf O O O O Rb Ba O Ba Rb O O Ba Rb Ba O O O Rb", "tags": "00010101010100010110011010101001110000010110100111100011001011001011111012222121222122121121212221111221221122111111122222211221112121211221211111111111111111", "positions_angstrom": [[4.192, 7.309, 6.485], [10.113, 2.678, 7.161], [5.676, 0.878, 5.363], [5.218, 4.433, 11.333], [7.445, 2.252, 6.868], [6.081, 6.739, 12.18], [2.158, 2.069, 6.639], [5.213, 8.156, 12.106], [2.629, 6.923, 6.257], [2.232, 4.207, 14.29], [1.363, 6.406, 8.585], [3.509, 4.232, 13.195], [7.486, 5.762, 8.819], [6.693, 7.176, 8.706], [5.198, 10.013, 6.182], [8.84, 0.202, 9.975], [8.448, 8.192, 6.618], [7.497, 5.308, 10.361], [1.21, 7.954, 13.535], [10.499, 6.681, 6.218], [5.989, 3.708, 5.495], [7.877, 1.557, 13.729], [1.731, 7.546, 10.836], [3.377, 1.341, 7.435], [3.648, 7.851, 12.513], [1.363, 6.176, 6.957], [0.687, 0.379, 11.591], [5.959, 2.256, 6.245], [5.825, 9.262, 13.004], [1.162, 3.162, 7.321], [6.44, 9.789, 7.203], [2.333, 5.032, 10.935], [2.389, 6.361, 9.948], [10.368, 10.281, 10.305], [8.837, 1.728, 7.465], [5.156, 6.067, 6.125], [8.263, 9.516, 9.021], [6.666, 4.734, 7.865], [5.213, 7.354, 9.323], [2.25, 2.944, 17.042], [4.788, 8.552, 5.578], [7.386, 4.493, 12.899], [4.06, 6.29, 9.89], [4.737, 2.256, 7.345], [8.078, 0.33, 11.381], [1.644, 3.34, 8.876], [6.424, 5.077, 6.271], [8.606, 0.328, 13.034], [10.23, 0.757, 12.807], [3.504, 2.78, 10.8], [8.736, 5.303, 17.256], [8.926, 6.031, 8.136], [8.643, 1.626, 9.073], [3.774, 10.405, 6.851], [6.577, 5.221, 11.781], [0.533, 6.82, 14.544], [4.245, 7.67, 8.082], [7.83, 5.786, 5.77], [5.263, 8.497, 10.464], [1.404, 4.589, 6.634], [0.211, 7.462, 16.048], [2.118, 8.294, 12.249], [8.938, 6.659, 6.625], [8.978, 0.225, 6.853], [1.931, 9.9, 11.962], [2.813, 1.052, 8.932], [9.72, 6.158, 13.964], [2.272, 2.246, 9.908], [1.19, 1.798, 10.978], [3.635, 4.222, 11.576], [2.947, 3.646, 15.667], [8.029, 9.513, 7.411], [5.543, 7.55, 20.259], [9.586, 1.534, 24.211], [4.338, 9.368, 23.11], [0.839, 7.929, 24.634], [6.087, 1.532, 24.211], [2.591, 0.562, 20.551], [9.586, 6.784, 24.21], [3.984, 9.535, 21.076], [2.588, 8.251, 22.817], [7.836, 9.37, 23.113], [2.587, 6.78, 24.207], [5.679, 5.345, 18.625], [0.834, 5.488, 24.576], [0.837, 4.117, 23.108], [9.69, 7.546, 20.679], [7.832, 5.49, 24.583], [3.757, 8.253, 19.619], [9.412, 8.738, 19.016], [7.838, 2.683, 24.637], [2.535, 3.895, 18.372], [6.087, 3.003, 22.822], [8.683, 9.439, 13.767], [7.838, 7.932, 24.637], [4.336, 7.929, 24.636], [7.835, 4.12, 23.111], [7.63, 7.921, 17.399], [6.904, 4.513, 17.302], [6.223, 5.602, 20.482], [8.104, 9.179, 20.979], [2.587, 3.0, 22.816], [4.335, 2.68, 24.635], [6.98, 8.577, 19.199], [7.832, 0.241, 24.586], [9.575, 0.281, 22.626], [9.206, 0.778, 18.308], [7.658, 2.805, 16.398], [0.839, 2.679, 24.635], [2.582, 0.276, 22.625], [2.695, 4.744, 20.168], [7.41, 3.992, 20.94], [4.507, 4.286, 20.968], [4.5, 0.409, 18.104], [3.1, 1.558, 17.197], [4.956, 8.852, 18.12], [2.725, 9.92, 18.884], [0.837, 9.367, 23.109], [9.586, 8.255, 22.822], [6.082, 0.28, 22.625], [0.834, 0.238, 24.578], [4.337, 4.118, 23.108], [2.584, 5.526, 22.624], [0.777, 1.29, 20.239], [6.645, 2.766, 18.715], [6.087, 6.781, 24.21], [6.081, 5.529, 22.624], [6.41, 2.1, 20.623], [4.25, 1.524, 19.931], [0.584, 9.166, 21.001], [4.337, 0.238, 24.581], [1.033, 4.196, 20.997], [6.088, 8.254, 22.822], [5.778, 0.707, 16.599], [9.574, 5.53, 22.624], [7.424, 1.274, 17.599], [9.606, 0.128, 20.227], [9.586, 3.005, 22.822], [2.587, 1.531, 24.208], [9.5, 7.103, 17.643], [4.336, 5.487, 24.58], [7.908, 6.728, 20.052], [6.445, 0.176, 19.177], [2.763, 6.585, 19.565], [5.474, 0.767, 10.748], [5.735, 2.678, 14.486], [0.677, 2.807, 16.839], [9.385, 3.615, 14.73], [3.758, 6.289, 16.671], [10.463, 6.386, 19.263], [6.019, 4.991, 15.714], [9.917, 3.513, 19.207], [10.046, 4.397, 11.419], [7.42, 7.542, 14.541], [8.205, 1.499, 20.742], [1.089, 3.384, 13.621], [1.786, 5.74, 14.71], [0.601, 10.488, 16.189]]}, "structure_after_r2SCAN": {"cell_angstrom": [10.5, 10.5, 30.0], "elements": "Si O O O O O O Si O Si O O Si O Si Si O O O O O O O Si O Si Si Si O Si O O Si O Si O O O Si Si O O O O O O Si Si O O O O O O Si Si O O O O O Si Si O O O O Si O Si O Si O Hf Hf O Hf Hf Hf O O Hf Hf O O Hf Hf O Hf O O O O O O O Hf O Hf Hf O O O Hf O O O O O O Hf O O Hf O O O Hf O O O Hf O O O Hf O Hf O O O O O O O Hf Hf O Hf Hf O O O O Rb Ba O Ba Rb O O Ba Rb Ba O O O Rb", "tags": "00010101010100010110011010101001110000010110100111100011001011001011111012222121222122121121212221111221221122111111122222211221112121211221211111111111111111", "positions_angstrom": [[4.192, 7.309, 6.485], [10.113, 2.678, 7.161], [5.676, 0.878, 5.363], [5.272, 4.398, 11.212], [7.445, 2.252, 6.868], [6.069, 6.718, 12.084], [2.158, 2.069, 6.639], [5.242, 8.152, 12.067], [2.629, 6.923, 6.257], [2.306, 4.259, 14.162], [1.363, 6.406, 8.585], [3.617, 4.326, 13.113], [7.486, 5.762, 8.819], [6.693, 7.176, 8.706], [5.198, 10.013, 6.182], [8.862, 0.193, 9.965], [8.448, 8.192, 6.618], [7.541, 5.303, 10.344], [1.211, 8.018, 13.435], [10.499, 6.681, 6.218], [5.989, 3.708, 5.495], [7.905, 1.618, 13.59], [1.783, 7.578, 10.784], [3.377, 1.341, 7.435], [3.679, 7.877, 12.484], [1.363, 6.176, 6.957], [0.716, 0.381, 11.548], [5.959, 2.256, 6.245], [5.885, 9.241, 12.961], [1.162, 3.162, 7.321], [6.44, 9.789, 7.203], [2.355, 5.029, 10.886], [2.408, 6.366, 9.926], [10.404, 10.291, 10.252], [8.837, 1.728, 7.465], [5.156, 6.067, 6.125], [8.263, 9.516, 9.021], [6.666, 4.734, 7.865], [5.213, 7.354, 9.323], [2.319, 2.972, 16.881], [4.788, 8.552, 5.578], [7.403, 4.507, 12.869], [4.079, 6.275, 9.871], [4.737, 2.256, 7.345], [8.12, 0.253, 11.376], [1.644, 3.34, 8.876], [6.424, 5.077, 6.271], [8.635, 0.327, 13.031], [10.27, 0.703, 12.78], [3.52, 2.782, 10.775], [8.804, 5.319, 17.059], [8.926, 6.031, 8.136], [8.643, 1.626, 9.073], [3.774, 10.405, 6.851], [6.596, 5.201, 11.738], [0.569, 6.843, 14.417], [4.245, 7.67, 8.082], [7.83, 5.786, 5.77], [5.25, 8.525, 10.431], [1.404, 4.589, 6.634], [0.265, 7.473, 15.909], [2.163, 8.337, 12.19], [8.938, 6.659, 6.625], [8.978, 0.225, 6.853], [2.003, 9.939, 11.871], [2.813, 1.052, 8.932], [9.779, 6.166, 13.804], [2.279, 2.25, 9.905], [1.185, 1.816, 10.959], [3.687, 4.243, 11.505], [3.024, 3.701, 15.527], [8.029, 9.513, 7.411], [5.6, 7.579, 20.067], [9.658, 1.572, 23.998], [4.41, 9.405, 22.897], [0.911, 7.966, 24.421], [6.159, 1.57, 23.998], [2.634, 0.575, 20.342], [9.658, 6.821, 23.997], [4.038, 9.554, 20.86], [2.66, 8.288, 22.604], [7.908, 9.408, 22.9], [2.659, 6.818, 23.994], [5.726, 5.374, 18.44], [0.906, 5.525, 24.363], [0.909, 4.154, 22.895], [9.742, 7.591, 20.502], [7.904, 5.528, 24.37], [3.82, 8.271, 19.416], [9.464, 8.774, 18.81], [7.91, 2.72, 24.424], [2.596, 3.911, 18.204], [6.159, 3.04, 22.608], [8.68, 9.493, 13.857], [7.91, 7.969, 24.424], [4.408, 7.966, 24.423], [7.908, 4.158, 22.898], [7.672, 7.9, 17.221], [6.965, 4.547, 17.142], [6.285, 5.637, 20.287], [8.169, 9.207, 20.772], [2.659, 3.038, 22.603], [4.407, 2.717, 24.422], [7.029, 8.598, 19.002], [7.904, 0.279, 24.372], [9.647, 0.319, 22.413], [9.264, 0.82, 18.098], [7.686, 2.846, 16.214], [0.911, 2.716, 24.422], [2.654, 0.314, 22.412], [2.768, 4.773, 19.994], [7.482, 4.034, 20.725], [4.587, 4.309, 20.766], [4.567, 0.422, 17.912], [3.17, 1.587, 16.997], [5.031, 8.868, 17.917], [2.79, 9.936, 18.666], [0.91, 9.404, 22.896], [9.658, 8.293, 22.609], [6.154, 0.318, 22.412], [0.906, 0.276, 24.365], [4.409, 4.156, 22.895], [2.656, 5.564, 22.411], [0.831, 1.32, 20.016], [6.695, 2.796, 18.523], [6.159, 6.818, 23.997], [6.153, 5.567, 22.411], [6.461, 2.135, 20.443], [4.3, 1.538, 19.735], [0.654, 9.203, 20.784], [4.409, 0.275, 24.368], [1.102, 4.22, 20.795], [6.16, 8.291, 22.609], [5.834, 0.744, 16.396], [9.647, 5.568, 22.412], [7.475, 1.304, 17.412], [9.665, 0.16, 20.014], [9.659, 3.042, 22.609], [2.659, 1.569, 23.995], [9.555, 7.114, 17.501], [4.409, 5.524, 24.367], [7.974, 6.762, 19.828], [6.497, 0.209, 18.959], [2.842, 6.599, 19.357], [5.514, 0.8, 11.014], [5.744, 2.707, 14.431], [0.749, 2.838, 16.637], [9.495, 3.597, 14.645], [3.816, 6.328, 16.527], [10.529, 6.416, 19.103], [6.066, 5.054, 15.568], [9.962, 3.543, 19.071], [10.075, 4.468, 11.384], [7.464, 7.474, 14.491], [8.254, 1.524, 20.527], [1.204, 3.416, 13.446], [1.837, 5.786, 14.555], [0.713, 10.48, 16.174]]}, "run_times": ["melt and quench of 2 cells with the learned potential PET-MAD, 64 runs (158 atoms): 2,030 to 7,822 s each on 4 vCPUs (AMD EPYC, Intel Xeon).", "r²SCAN relaxation, 126 runs (158 atoms): 132 to 1,208 s each on 16 vCPUs (AMD EPYC, Intel Xeon).", "HSE06 single point, 4 runs (158 atoms): 403 to 913 s each on 16 vCPUs (AMD EPYC, Intel Xeon)."]}